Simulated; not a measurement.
{"formula": "Li2USn3Se6", "space_group": "C2/m", "property": "electric field gradients and quadrupole couplings", "method": {"name": "r²SCAN+rVV10", "program": "dft", "known_error": "In our tests on 74 crystals, none a known magnet or with a U, 83 quadrupole couplings lay typically 10% from the measured ones, but small ones can be far off, and in four salts with nearly degenerate d orbitals Fe's Mössbauer splittings were mostly 1.6 to 3 times too large."}, "notes": ["The gradients are for atoms at rest. Vzz is the tensor's principal value of largest size. A coupling is the size of eQVzz/h, for the isotope's tabulated quadrupole moment Q (Stone, IAEA, INDC(NDS)-0833, 2021). A site's number counts its element's sites in the structure's order.", "Spin–orbit coupling is left out, which can move the gradients at and beside U and Sn. In our tests it moved some heavy elements' by next to nothing, and Bi's in Bi₂Se₃ by over half.", "The gradients are those of the magnetic state, whose order, uneven filling of the orbitals or slight distortion can give a site a gradient or an asymmetry that the structure's symmetry forbids. Where it makes a site's atoms differ, the largest is given. An NQR line leaves out the hyperfine field of that order, which would split it.", "The remaining notes are on the crystal's structure and ground state.", "A partly filled 5f shell has several states in r²SCAN, and a calculation can end in one that is up to 0.1 eV per atom above the lowest, with another gap and another ranking of the magnetic orders.", "The ground state's moments on uranium are the spins alone, without the orbital moments that spin–orbit coupling brings. The real moments on uranium, and their order, may be quite different, or they may vanish.", "r²SCAN puts the filled 5f levels of uranium too high and the empty ones too low, so the real gap may be much wider than r²SCAN's.", "r²SCAN+rVV10 can choose the wrong magnetic order, or give one to a crystal that really has none."], "caution": "Some of these results are doubtful; see the notes after them.", "structure": {"cell": {"a": 7.09, "b": 12.279, "c": 7.351, "beta": 108.08}, "sites": [["Li", "4g", 0, 0.3228, 0], ["U", "2a", 0, 0, 0], ["Sn", "2d", 0, 0.5, 0.5], ["Sn", "4h", 0, 0.1639, 0.5], ["Se", "4i", 0.2413, 0, 0.7504], ["Se", "8j", 0.2419, 0.1618, 0.2289]], "relaxed_in": "r²SCAN+rVV10", "starting_structure": "a calculated one from the Alexandria database"}, "values": {"sites": {"Li": {"Vzz_1e21_V_per_m2": -0.021, "asymmetry": 0.14, "Vzz_axis": "towards a neighbouring Se", "isotope": "7Li", "quadrupole_coupling_size_MHz": 0.021, "highest_NQR_line_MHz": 0.01}, "U": {"Vzz_1e21_V_per_m2": null}, "Sn1": {"Vzz_1e21_V_per_m2": 2.67, "asymmetry": 0.87}, "Sn2": {"Vzz_1e21_V_per_m2": 1.34, "asymmetry": 0.34}, "Se1": {"Vzz_1e21_V_per_m2": -4.73, "asymmetry": 0.68}, "Se2": {"Vzz_1e21_V_per_m2": -5.07, "asymmetry": 0.72}}}, "ground_state": {"method": "r²SCAN+rVV10", "program": "dft", "energy_above_hull_meV_per_atom": 54, "magnetic_order": "antiferromagnetic"}, "notes_on_the_results": {"notes": ["In 10²¹ V/m², Vzz comes out as +4.09 (asymmetry 0.46) at U. That isn't given as a value, since the f shell may be partly filled, and this calculation can't be relied on for which of its orbitals are filled.", "Where the asymmetry is near 1, Vzz's sign and axis say little.", "The remaining notes are on the crystal's structure and ground state.", "The ground state's band edges weren't searched for again with spin–orbit coupling, so its gap with that may be too wide."]}, "run_times": {"this_property": ["r²SCAN+rVV10 single point with electric field gradients (24 atoms, 80 k-points, spin-polarised): 29 min on 16 vCPUs (Intel Xeon)."]}}